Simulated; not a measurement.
{"formula": "Sn(PF6)F", "space_group": "P1", "property": "Seebeck coefficient against doping and temperature", "of": {"carriers": "holes"}, "method": {"name": "Boltzmann equation at a constant relaxation time, on HSE06's bands with spin–orbit coupling, as our own script fitted them to its levels and r²SCAN's", "program": "The DFT code and BoltzTraP2 26.3.1", "known_error": "In our only tests with gaps over 1 eV in r²SCAN, on three oxides and TiCoSb, whose gaps reach 2.2 eV, it fell short of all 14 measured coefficients, typically by a third."}, "notes": ["BoltzTraP2 interpolated the bands from 272 k-points that symmetry leaves distinct, and misses further points near the edges by about 1 meV.", "Each mass is that of one parabolic band with as many holes and the same conductivity or Seebeck coefficient.", "The values without an axis are for grains of all orientations side by side. In so low a symmetry the axes are the conductivity's principal ones, which are found anew at each doping and temperature.", "While one sign of carrier conducts, the coefficient depends on how the relaxation time changes with energy, and not on its length. The second set of values has scattering in proportion to the density of states, which in doped crystals missed measurements by more, nearly always falling short, and sometimes had the wrong sign.", "Doping only moves the Fermi level in the static crystal's bands, which is crude at 10²¹ per cm³. Phonon drag and polarons are left out, and whether the crystal can be so doped or so heated isn't calculated.", "The remaining notes are on the crystal's structure and ground state.", "The gap of a halide in r²SCAN+rVV10 is typically 25 to 35% too narrow, by our tests."], "caution": "Some of these results are doubtful; see the notes after them.", "values": {"net_doping_per_cm3": [1e+18, 1e+19, 1e+20, 1e+21], "seebeck_coefficient_microvolt_per_K": {"300 K": [703, 504, 307, 116], "600 K": [765, 566, 368, 172], "900 K": [801, 603, 405, 208]}, "seebeck_coefficient_with_scattering_by_density_of_states_microvolt_per_K": {"300 K": [654, 456, 261, 86], "600 K": [754, 556, 359, 177], "900 K": [832, 634, 437, 253]}, "seebeck_coefficient_by_axis_microvolt_per_K": {"best conducting": {"300 K": [697, 498, 301, 119], "600 K": [780, 582, 384, 193], "900 K": [824, 626, 428, 232]}, "second": {"300 K": [708, 510, 312, 108], "600 K": [736, 537, 338, 128], "900 K": [750, 552, 353, 146]}, "third": {"300 K": [722, 524, 329, 157], "600 K": [802, 604, 406, 210], "900 K": [828, 629, 431, 231]}}, "conductivity_over_relaxation_time_1e18_per_ohm_m_s": {"300 K": [0.0048, 0.048, 0.47, 3.8], "600 K": [0.0031, 0.031, 0.31, 2.7], "900 K": [0.0025, 0.025, 0.24, 2.2]}, "conductivity_over_relaxation_time_by_axis_1e18_per_ohm_m_s": {"best conducting": {"300 K": [0.0079, 0.079, 0.77, 6.2], "600 K": [0.0053, 0.053, 0.52, 4.8], "900 K": [0.0045, 0.045, 0.45, 4.3]}, "second": {"300 K": [0.0059, 0.059, 0.58, 4.7], "600 K": [0.0036, 0.036, 0.35, 2.8], "900 K": [0.0023, 0.023, 0.23, 1.9]}, "third": {"300 K": [0.00064, 0.0064, 0.063, 0.55], "600 K": [0.00054, 0.0054, 0.054, 0.52], "900 K": [0.0005, 0.005, 0.05, 0.48]}}, "fermi_level_below_the_valence_band_top_eV": {"300 K": [-0.16, -0.1, -0.03, 0.04], "600 K": [-0.37, -0.25, -0.13, 0.0], "900 K": [-0.59, -0.41, -0.23, -0.04]}, "conductivity_mass_in_electron_masses": {"300 K": [5.9, 5.9, 6.0, 7.4], "600 K": [9.0, 9.0, 9.1, 10], "900 K": [11, 11, 12, 13]}, "seebeck_mass_in_electron_masses": {"300 K": [5.1, 5.1, 5.0, 4.3], "600 K": [4.1, 4.1, 4.1, 3.7], "900 K": [3.6, 3.6, 3.6, 3.4]}, "highest_power_factor_over_relaxation_time_1e10_W_per_m_K2_s": {"300 K": 6.4, "600 K": 8.1, "900 K": 9.6}, "doping_at_that_power_factor_per_cm3": {"300 K": 4e+20, "600 K": 8e+20, "900 K": 1e+21}, "seebeck_coefficient_at_that_power_factor_microvolt_per_K": {"300 K": 182, "600 K": 191, "900 K": 208}, "gap_of_these_bands_eV": 6.2}, "structure": {"cell": {"a": 4.697, "b": 6.998, "c": 7.218, "alpha": 105.32, "beta": 103.42, "gamma": 90.5}, "sites": [["Sn", "1a", 0, 0, 0], ["Sn", "1a", 0.3491, 0.6933, 0.597], ["P", "1a", 0.5954, 0.5394, 0.0864], ["P", "1a", 0.887, 0.158, 0.5167], ["F", "1a", 0.0279, 0.9495, 0.4279], ["F", "1a", 0.0847, 0.1621, 0.7375], ["F", "1a", 0.1533, 0.2774, 0.4795], ["F", "1a", 0.3365, 0.4197, 0.1269], ["F", "1a", 0.3923, 0.5331, 0.8649], ["F", "1a", 0.4656, 0.7466, 0.1751], ["F", "1a", 0.5396, 0.9243, 0.868], ["F", "1a", 0.627, 0.0338, 0.5547], ["F", "1a", 0.6955, 0.1438, 0.2962], ["F", "1a", 0.7233, 0.3342, 0.9894], ["F", "1a", 0.7583, 0.3624, 0.6064], ["F", "1a", 0.8007, 0.5497, 0.301], ["F", "1a", 0.8573, 0.6612, 0.0399], ["F", "1a", 0.986, 0.7701, 0.7274]], "relaxed_in": "r²SCAN+rVV10", "starting_structure": "a guess, made by putting other elements into another crystal's structure, and relaxing or resizing it with learned potentials"}, "ground_state": {"method": "r²SCAN+rVV10", "program": "dft", "energy_above_hull_meV_per_atom": 0, "magnetic_order": "none"}, "notes_on_the_results": {"notes": ["The holes are so heavy that they may hop rather than move in bands, which the calculation assumes.", "The bands are r²SCAN's, corrected by a fit to HSE06's own levels at 40 k-points. Near the edges the fit misses a point that is left out of it by about 2 meV, on average.", "The bands have a gap of 6.20 eV, against a gap of 5.40 eV in r²SCAN with spin–orbit coupling.", "Within 0.3 eV of their top, the valence bands have maxima at Γ (one valley) and at the zone-boundary point k = (0.5, 0.5, −0.5) (one valley, 0.26 eV lower). Here k is in the reciprocal axes of the conventional cell. Valleys with a barrier of under 15 meV between them count as one.", "The highest power factor is sought among the dopings of 10¹⁷ to 10²¹ per cm³ that give the coefficient the carriers' own sign, and leave the Fermi level within 0.5 eV of the gap. At 900 K it is still rising at one of those limits."]}, "run_times": {"this_property": ["r²SCAN single point (18 atoms, 45 k-points): 16 s on 4 vCPUs (AMD EPYC).", "r²SCAN single point (18 atoms, 200 k-points): 14 s on 16 vCPUs (AMD EPYC).", "r²SCAN single point with band energies, 3 runs (18 atoms, 45 k-points): from 6 s (bands at 30 k-points) to 20 s (bands at 170 k-points) on 16 vCPUs, summing to 37 s.", "r²SCAN+SOC single point with band energies, 5 runs (18 atoms, 45 k-points): from 22 s (bands at 10 k-points) to 55 s (bands at 101 k-points) on 16 vCPUs (AMD EPYC), summing to 3.4 min.", "Gaussian-process model of a hybrid's correction to the bands, 3 runs: 1 to 2 s each on 4 vCPUs (AMD EPYC), summing to 5 s.", "HSE06+SOC single point with band energies, 2 runs (18 atoms, 16 k-points, light settings): 2.7 min (bands at 12 k-points) and 3.1 min (bands at 18 k-points) on 16 vCPUs (AMD EPYC).", "BoltzTraP2, band interpolation and Boltzmann transport (18 atoms, 12 bands, 272 irreducible k-points): 5 s on 4 vCPUs (AMD EPYC).", "BoltzTraP2, band interpolation and search for valleys (18 atoms, 12 bands, 272 irreducible k-points): 2 s on 4 vCPUs (AMD EPYC).", "Together these used 2.7 vCPU-hours."]}}